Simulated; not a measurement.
{"formula": "Ca2ZnP2", "space_group": "Cmc2_1", "property": "effective masses", "method": {"name": "r²SCAN without spin–orbit coupling or phonons, as the bare bands' conductivity masses, averaged over each edge's carriers at 300 K", "program": "The DFT code and BoltzTraP2 26.3.1", "known_error": "In our tests against HSE06 with spin–orbit coupling, r²SCAN's mean masses were 8% off for the electrons of 12 semiconductors and 13% off for the holes of nine, which were mostly too light."}, "notes": ["A carrier's mass is the harmonic mean over directions.", "The distance to the next band is the least at one k-point, among the states within 0.1 eV of the edge.", "Coordinates of k are in the reciprocal axes of the conventional cell.", "The remaining notes are on the crystal's structure and ground state.", "The gap in r²SCAN is typically 20 to 30% too narrow, by our tests."], "structure": {"cell": {"a": 4.064, "b": 15.467, "c": 6.993}, "sites": [["Ca", "4a", 0, 0.0326, 0], ["Ca", "4a", 0, 0.2041, 0.333], ["Zn", "4a", 0, 0.4054, 0.1513], ["P", "4a", 0, 0.1695, 0.7367], ["P", "4a", 0, 0.4379, 0.7944]], "relaxed_in": "r²SCAN", "starting_structure": "a calculated one, made by putting other elements into a structure from the Materials Project or the Crystallography Open Database and relaxing it with the learned potential PET-OMat"}, "values": {"electron_mass_mₑ": 0.38, "electron_masses_by_direction_mₑ": {"along a": 0.17, "along c": 0.93, "along b": 1.2}, "electron_density_of_states_mass_mₑ": 0.56, "effective_density_of_conduction_states_at_300_K_per_cm3": 1e+19, "conduction_bottom_at": "zone-boundary point k = (0, 1, 0)", "distance_to_the_next_conduction_band_eV": 0.93, "hole_mass_mₑ": 0.54, "hole_masses_by_direction_mₑ": {"along a": 0.27, "along b": 0.89, "along c": 1.4}, "hole_density_of_states_mass_mₑ": 0.66, "effective_density_of_valence_states_at_300_K_per_cm3": 1.3e+19, "valence_top_at": "Γ", "distance_to_the_next_valence_band_eV": 0.05}, "ground_state": {"method": "r²SCAN", "program": "dft", "energy_above_hull_meV_per_atom": 0, "magnetic_order": "none"}, "run_times": {"this_property": ["r²SCAN single point with band energies (10 atoms, 48 k-points, bands at 56 k-points): 18 s on 4 vCPUs (AMD EPYC).", "r²SCAN single point with band energies, 5 runs (10 atoms, 48 k-points): from 9 s (bands at 247 k-points) to 15 s (bands at 248 k-points) on 16 vCPUs (AMD EPYC), summing to 65 s.", "BoltzTraP2, band interpolation and Boltzmann transport (10 atoms, 5 bands, 668 irreducible k-points): 23 s on 4 vCPUs (AMD EPYC).", "Together these used 20 vCPU-minutes."]}}